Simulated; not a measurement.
{"formula": "Ba3SrNb2O9", "space_group": "P6_3/mmc", "property": "effective masses", "method": {"name": "r²SCAN without spin–orbit coupling or phonons, as the bare bands' conductivity masses, averaged over each edge's carriers at 300 K", "program": "The DFT code and BoltzTraP2 26.3.1", "known_error": "We have no test on bands as narrow as its holes', whose masses depend strongly on the functional, and whose real carriers often hop as small polarons, while in our tests the electrons' masses of 12 semiconductors were 8% off HSE06's."}, "notes": ["A carrier's mass is the harmonic mean over directions.", "The distance to the next band is the least at one k-point, among the states within 0.1 eV of the edge.", "Values are capped at 50 mₑ. A heavier mass is only rough, and the interpolation's noise can make it far too light.", "The remaining notes are on the crystal's structure and ground state.", "A real form can lie above another if it is made at high pressure or temperature. DFT can also misrank two forms, as r²SCAN puts rutile above anatase, and hcp Co above bcc.", "In a wide-gap oxide of Ti, V, Nb, Ta, Mo or W, the gap in r²SCAN is typically 0 to 15% below the measured edge of absorption, by our tests."], "structure": {"cell": {"a": 6.022, "c": 15.871}, "sites": [["Ba", "2b", 0, 0, 0.25], ["Ba", "4f", "1/3", "2/3", 0.1257], ["Sr", "2a", 0, 0, 0], ["Nb", "4f", "1/3", "2/3", 0.6559], ["O", "6h", 0.5167, 0.0334, 0.25], ["O", "12k", 0.1728, 0.3456, 0.6026]], "relaxed_in": "r²SCAN", "starting_structure": "a calculated one from the Materials Project"}, "values": {"electron_mass_mₑ": 1.9, "electron_masses_by_direction_mₑ": {"in the ab plane": 1.9, "along c": 2.0}, "electron_density_of_states_mass_mₑ": 3.4, "effective_density_of_conduction_states_at_300_K_per_cm3": 1.6e+20, "conduction_bottom_at": "Γ", "distance_to_the_next_conduction_band_eV": 0.0, "hole_mass_mₑ": 3.1, "hole_masses_by_direction_mₑ": {"in the ab plane": 2.1, "along c": "over 50"}, "hole_density_of_states_mass_mₑ": 3.8, "effective_density_of_valence_states_at_300_K_per_cm3": 1.8e+20, "valence_top_at": "Γ", "distance_to_the_next_valence_band_eV": 0.0}, "ground_state": {"method": "r²SCAN", "program": "dft", "energy_above_hull_meV_per_atom": 13, "magnetic_order": "none"}, "notes_on_the_results": {"notes": ["Holes, whose edge lies at Γ: 2.11 mₑ in the ab plane and 58 along c, with a harmonic mean of 3.10. Their density-of-states mass, with all bands and valleys, is 3.76 mₑ. At the edge's own wavevector, the next band lies 0.02 eV lower. Among the states within 0.1 eV of the edge, that vertical distance falls to zero.", "The remaining notes are on the crystal's structure and ground state.", "The crystal lies 13 meV per atom above another structure of this formula, a measured one (COD 2020161) in space group P6_3/m."]}, "run_times": {"this_property": ["r²SCAN single point with band energies, 6 runs (30 atoms, 32 k-points): from 10 s (bands at 16 k-points) to 62 s (bands at 320 k-points) on 16 vCPUs (AMD EPYC), summing to 3.6 min.", "BoltzTraP2, band interpolation and Boltzmann transport (30 atoms, 12 bands, 254 irreducible k-points): 13 s on 4 vCPUs (Intel Xeon).", "Together these used 59 vCPU-minutes."]}}